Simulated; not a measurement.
{"material": "amorphous SiO₂/largely crystalline HfO₂ with an oxide layer of 75% Ge and 25% Be", "family": "dipole layers between amorphous silica and largely crystalline hafnia", "design": {"dopant": "Ge", "codopant": "Be", "share": 25}, "added_cations_1e14_per_cm2": {"Be": 1.81, "Ge": 5.44}, "method": "Learned potentials made this structure. NEP89 quenched the two films, and PET-MAD relaxed them, and then, with every mass set to 25 u, melted the middle of the stack at 5000 K, held it at 3200 K for 4.5 ps, cooled it to 1400 K in 9 ps and then to 100 K, and relaxed it. r²SCAN at 500 eV (PAW, Γ point, dipole correction) then relaxed it for up to 12 steps, towards 0.12 eV/Å. Atoms tagged 0 stayed where the potentials put them, and those tagged 2 moved as one body. The undoped stacks' and crystalline oxides' values were calculated beforehand in the DFT code, with the same PAW files. A threshold shift is the vacuum step of a blank, which is the same stack with a layer of HfO₂, less this stack's.", "check_against_measurements": "This method missed its check: for six elements, differences between mean shifts were 0.32 V off, where 0.25 was allowed and predicting no change gives 0.44. That supports a large change's direction, and not its size. The other quantities are unchecked. No measured shift was compared for Be. No measured shift was compared for Ge.", "limits": "There is no silicon channel, gate metal or fixed charge, and the layer was put at the interface by hand. The potentials have no explicit long-range electrostatics. PET-MAD's energies favour large dipoles more than r²SCAN's do, so it probably exaggerates differences between layers. The slab's free faces can set its gap. The melt's height is fixed by an assumed volume for each oxide, which the added thickness mostly repeats.", "note": "This is one small glass. Its step scatters from glass to glass by 0.6 to 1.2 V, depending on the layer, so only the mean of many is a prediction. A state's shares are as the DFT code divides it among the atoms, and another division would give other shares.", "zero_of_the_shifts": "The blank only adds HfO₂ to HfO₂, which should shift nothing, yet its vacuum step lies 0.26 ± 0.05 V from that of the stack with no layer, for an unknown cause. So the zero of these shifts is unsure by about that much, and those from the blank were mostly more negative than the measured ones. This layer's mean shift is negative from the blank and positive from the stack with no layer, so the calculation doesn't show which way it moves a threshold.", "threshold_shift_of_all_cells_V": {"mean": -0.013, "standard_error": 0.083, "cells": 125, "mean_from_the_stack_with_no_layer": 0.26}, "r2SCAN": {"vacuum_step_hafnia_less_silica_eV": -2.454, "slab_gap_eV": 3.81, "highest_filled_state_shares": {"Si": 0.01, "O": 0.95, "Hf": 0.0, "Be": 0.01, "Ge": 0.03}, "lowest_empty_state_shares": {"Si": 0.02, "O": 0.56, "Hf": 0.24, "Be": 0.0, "Ge": 0.17}, "threshold_shift_V": 0.76, "largest_force_left_eV_per_angstrom": 0.086, "dopants": {"Be": {"effective_coordination_number": 3.51, "oxygen_bond_angstrom": 1.605, "share_of_its_oxygens_on_Si": 0.12, "share_of_its_oxygens_on_Hf": 0.62}, "Ge": {"effective_coordination_number": 3.94, "oxygen_bond_angstrom": 1.757, "share_of_its_oxygens_on_Si": 0.48, "share_of_its_oxygens_on_Hf": 0.43}}, "Si_O_Si_bridges": 41, "oxygens_on_one_Si": 14, "O_O_bonds": 0}, "structure_from_the_learned_potentials": {"cell_angstrom": [10.5, 10.5, 29.0], "elements": "Si O O O O O Si O O O O O Si Si O Si O O O Si O O O Si O Si Si Si O O Si Si O Si Si Si O O O Si Si O Si O O Si O O O O O Si O Si O O O O Si O Si O Si O O O O O O O O O O O O O O O Hf Hf O O O O O Hf Hf Hf Hf O O O O O O O Hf O Hf Hf O Hf O Hf Hf O O O O O Hf O O O O O O Hf O O O Hf O O Hf Hf O Hf O O Hf O Hf Hf O Hf O O O O O O Hf Hf O O O Be Ge Ge O O O Ge Ge O Ge O O O O Be O O O Ge", "tags": "1101111100111111100001001000011101100010000010000010101010100010111001111112221212212121112122112122222122211121121221121211111222122122111222111111111111111111111111", "positions_angstrom": [[7.047, 2.854, 11.905], [1.596, 4.041, 12.262], [5.498, 1.942, 7.891], [5.422, 7.78, 12.044], [7.857, 1.496, 11.619], [3.672, 7.93, 10.066], [2.553, 6.898, 9.506], [9.77, 10.457, 12.252], [8.62, 5.064, 6.791], [3.021, 6.167, 8.097], [1.546, 1.436, 13.537], [7.772, 4.015, 11.068], [5.061, 8.534, 10.662], [5.582, 4.12, 14.054], [1.539, 8.526, 15.356], [9.199, 9.672, 13.554], [7.634, 6.431, 11.89], [2.45, 4.68, 5.888], [6.457, 4.384, 8.12], [3.416, 8.642, 6.352], [3.221, 0.674, 7.531], [8.306, 5.858, 9.327], [1.993, 8.897, 7.148], [6.089, 3.212, 7.069], [7.46, 7.349, 18.468], [8.752, 9.887, 7.413], [2.376, 6.126, 6.582], [6.188, 8.374, 7.903], [5.011, 3.895, 6.065], [3.667, 1.551, 9.983], [1.127, 5.516, 11.802], [4.611, 1.115, 11.225], [9.232, 0.253, 6.114], [8.482, 5.469, 10.895], [9.467, 1.447, 11.738], [0.744, 7.982, 7.675], [3.233, 3.182, 7.884], [9.786, 8.64, 7.586], [1.138, 7.662, 9.208], [7.53, 5.58, 7.907], [8.826, 3.444, 6.692], [0.48, 1.343, 7.731], [0.002, 1.269, 6.172], [3.533, 9.895, 5.322], [2.175, 5.8, 10.601], [3.462, 3.5, 6.284], [7.404, 2.807, 6.221], [4.726, 8.61, 7.285], [8.807, 0.345, 8.732], [3.287, 2.171, 5.378], [6.737, 7.073, 14.322], [3.953, 1.818, 8.433], [5.577, 2.401, 11.38], [2.821, 0.724, 5.925], [9.745, 2.647, 12.794], [9.991, 2.781, 5.764], [3.933, 0.91, 12.701], [9.069, 2.975, 8.234], [6.323, 6.67, 12.816], [6.768, 6.92, 7.485], [9.789, 1.638, 8.791], [0.836, 6.633, 6.744], [1.502, 3.973, 16.225], [7.237, 9.408, 7.239], [5.118, 10.135, 10.886], [10.23, 1.779, 10.334], [10.06, 5.521, 11.311], [3.229, 7.18, 5.671], [1.272, 0.677, 5.41], [7.566, 9.567, 13.486], [4.096, 0.049, 17.829], [6.184, 8.348, 9.51], [0.989, 1.861, 19.334], [9.013, 5.411, 20.096], [8.975, 1.523, 20.024], [10.077, 5.354, 23.629], [2.02, 5.36, 23.668], [7.588, 3.612, 21.86], [2.569, 1.433, 18.15], [0.872, 0.104, 23.249], [1.561, 10.27, 17.448], [10.114, 3.604, 21.672], [2.021, 8.853, 23.668], [9.702, 10.359, 14.931], [4.822, 5.366, 23.61], [10.467, 0.042, 19.63], [3.452, 8.858, 22.134], [10.348, 4.014, 19.567], [3.292, 9.189, 16.415], [3.594, 8.797, 20.047], [4.823, 1.865, 23.612], [0.78, 8.607, 19.667], [10.114, 7.106, 21.672], [4.863, 7.11, 21.652], [2.94, 7.664, 17.622], [5.637, 4.876, 15.529], [8.705, 5.362, 22.156], [6.907, 10.25, 18.34], [8.704, 1.862, 22.156], [0.872, 7.106, 23.251], [7.59, 7.114, 21.861], [6.113, 0.114, 23.244], [4.822, 8.863, 23.608], [2.341, 7.292, 19.408], [0.874, 3.605, 23.251], [2.334, 0.106, 21.85], [4.862, 3.609, 21.656], [0.681, 3.915, 14.849], [3.724, 1.808, 19.905], [3.712, 5.709, 19.919], [6.114, 3.613, 23.243], [3.273, 0.259, 15.008], [6.144, 8.742, 20.042], [7.262, 5.363, 23.673], [6.29, 1.892, 19.391], [2.336, 3.609, 21.854], [10.077, 8.862, 23.628], [10.395, 9.362, 16.484], [5.242, 6.331, 17.521], [2.024, 1.855, 23.668], [9.525, 0.146, 17.859], [6.114, 7.113, 23.241], [8.319, 5.433, 16.296], [0.861, 5.786, 19.365], [5.593, 6.816, 19.615], [6.988, 6.883, 16.362], [6.358, 5.056, 19.833], [3.453, 1.858, 22.136], [7.264, 1.865, 23.678], [7.586, 0.115, 21.862], [5.204, 3.498, 19.634], [7.262, 8.865, 23.674], [3.452, 5.361, 22.136], [5.215, 10.466, 19.53], [2.334, 7.109, 21.849], [8.704, 8.864, 22.155], [8.805, 9.004, 19.98], [8.684, 3.53, 18.524], [2.685, 5.123, 16.257], [4.861, 0.112, 21.655], [10.082, 1.855, 23.625], [10.112, 0.102, 21.669], [9.633, 7.224, 19.303], [7.994, 1.468, 18.233], [7.771, 8.755, 16.109], [0.22, 4.183, 17.281], [5.144, 8.679, 15.682], [7.408, 8.909, 19.082], [4.532, 1.269, 14.366], [4.358, 4.97, 16.78], [4.425, 3.57, 17.802], [2.175, 2.587, 16.651], [1.449, 6.54, 13.027], [1.201, 8.17, 13.589], [0.857, 2.947, 13.382], [5.376, 5.311, 12.971], [8.935, 3.918, 16.795], [9.934, 8.214, 13.533], [6.86, 3.29, 13.484], [9.999, 7.679, 17.428], [2.162, 9.343, 12.815], [2.446, 0.233, 13.41], [4.405, 3.018, 14.374], [8.252, 2.389, 16.367], [6.061, 0.695, 14.952], [6.61, 9.476, 14.981]]}, "structure_after_r2SCAN": {"cell_angstrom": [10.5, 10.5, 29.0], "elements": "Si O O O O O Si O O O O O Si Si O Si O O O Si O O O Si O Si Si Si O O Si Si O Si Si Si O O O Si Si O Si O O Si O O O O O Si O Si O O O O Si O Si O Si O O O O O O O O O O O O O O O Hf Hf O O O O O Hf Hf Hf Hf O O O O O O O Hf O Hf Hf O Hf O Hf Hf O O O O O Hf O O O O O O Hf O O O Hf O O Hf Hf O Hf O O Hf O Hf Hf O Hf O O O O O O Hf Hf O O O Be Ge Ge O O O Ge Ge O Ge O O O O Be O O O Ge", "tags": "1101111100111111100001001000011101100010000010000010101010100010111001111112221212212121112122112122222122211121121221121211111222122122111222111111111111111111111111", "positions_angstrom": [[7.072, 2.803, 11.846], [1.585, 3.956, 12.172], [5.498, 1.942, 7.891], [5.421, 7.755, 12.033], [7.859, 1.432, 11.571], [3.676, 7.892, 10.068], [2.545, 6.884, 9.498], [9.77, 10.366, 12.17], [8.62, 5.064, 6.791], [3.021, 6.167, 8.097], [1.578, 1.361, 13.461], [7.807, 3.958, 11.018], [5.061, 8.501, 10.643], [5.597, 4.054, 13.982], [1.562, 8.449, 15.288], [9.211, 9.579, 13.471], [7.623, 6.368, 11.862], [2.45, 4.68, 5.888], [6.457, 4.384, 8.12], [3.416, 8.642, 6.352], [3.221, 0.674, 7.531], [8.316, 5.854, 9.317], [1.993, 8.897, 7.148], [6.089, 3.212, 7.069], [7.513, 7.245, 18.385], [8.752, 9.887, 7.413], [2.376, 6.126, 6.582], [6.188, 8.374, 7.903], [5.011, 3.895, 6.065], [3.659, 1.544, 9.979], [1.132, 5.452, 11.765], [4.623, 1.085, 11.188], [9.232, 0.253, 6.114], [8.491, 5.428, 10.867], [9.465, 1.37, 11.702], [0.744, 7.982, 7.675], [3.233, 3.182, 7.884], [9.786, 8.64, 7.586], [1.139, 7.664, 9.21], [7.53, 5.58, 7.907], [8.826, 3.444, 6.692], [0.48, 1.343, 7.731], [0.002, 1.269, 6.172], [3.533, 9.895, 5.322], [2.169, 5.765, 10.572], [3.462, 3.5, 6.284], [7.404, 2.807, 6.221], [4.726, 8.61, 7.285], [8.807, 0.345, 8.732], [3.287, 2.171, 5.378], [6.735, 7.005, 14.275], [3.953, 1.818, 8.433], [5.592, 2.367, 11.342], [2.821, 0.724, 5.925], [9.737, 2.535, 12.796], [9.991, 2.781, 5.764], [3.971, 0.845, 12.667], [9.069, 2.975, 8.234], [6.309, 6.614, 12.768], [6.768, 6.92, 7.485], [9.789, 1.638, 8.791], [0.836, 6.633, 6.744], [1.544, 3.893, 16.123], [7.237, 9.408, 7.239], [5.099, 10.102, 10.836], [10.24, 1.763, 10.33], [10.06, 5.485, 11.305], [3.229, 7.18, 5.671], [1.272, 0.677, 5.41], [7.581, 9.462, 13.426], [4.124, -0.042, 17.745], [6.196, 8.326, 9.508], [1.049, 1.789, 19.24], [9.08, 5.298, 19.992], [9.035, 1.414, 19.92], [10.15, 5.241, 23.523], [2.093, 5.247, 23.562], [7.661, 3.499, 21.754], [2.617, 1.36, 18.045], [0.945, -0.008, 23.143], [1.581, 10.192, 17.394], [10.187, 3.491, 21.566], [2.094, 8.74, 23.562], [9.719, 10.274, 14.843], [4.894, 5.253, 23.504], [10.536, -0.058, 19.517], [3.525, 8.746, 22.028], [10.41, 3.897, 19.459], [3.316, 9.103, 16.34], [3.664, 8.672, 19.944], [4.896, 1.752, 23.506], [0.837, 8.498, 19.571], [10.187, 6.993, 21.566], [4.936, 6.998, 21.545], [2.984, 7.565, 17.53], [5.677, 4.793, 15.461], [8.778, 5.249, 22.05], [6.95, 10.141, 18.239], [8.777, 1.749, 22.05], [0.945, 6.994, 23.144], [7.663, 7.001, 21.754], [6.186, 0.001, 23.138], [4.895, 8.75, 23.502], [2.393, 7.178, 19.308], [0.946, 3.492, 23.145], [2.407, -0.007, 21.744], [4.935, 3.496, 21.549], [0.713, 3.843, 14.757], [3.784, 1.714, 19.812], [3.776, 5.594, 19.817], [6.187, 3.5, 23.137], [3.299, 0.192, 14.956], [6.212, 8.65, 19.961], [7.335, 5.251, 23.567], [6.342, 1.803, 19.282], [2.409, 3.496, 21.747], [10.15, 8.749, 23.522], [10.406, 9.272, 16.388], [5.291, 6.242, 17.44], [2.096, 1.742, 23.562], [9.559, 0.039, 17.772], [6.187, 7.0, 23.134], [8.365, 5.315, 16.202], [0.93, 5.666, 19.263], [5.657, 6.724, 19.524], [7.044, 6.772, 16.289], [6.408, 4.956, 19.749], [3.526, 1.745, 22.03], [7.337, 1.752, 23.572], [7.659, 0.002, 21.756], [5.251, 3.406, 19.528], [7.334, 8.752, 23.568], [3.525, 5.248, 22.03], [5.272, 10.365, 19.422], [2.406, 6.996, 21.743], [8.777, 8.751, 22.048], [8.86, 8.898, 19.876], [8.749, 3.416, 18.421], [2.723, 5.044, 16.164], [4.934, -0.001, 21.549], [10.154, 1.743, 23.518], [10.185, -0.011, 21.563], [9.692, 7.115, 19.201], [8.039, 1.36, 18.14], [7.821, 8.658, 16.044], [0.268, 4.098, 17.182], [5.17, 8.608, 15.633], [7.462, 8.804, 18.994], [4.571, 1.194, 14.32], [4.391, 4.894, 16.693], [4.456, 3.484, 17.704], [2.214, 2.502, 16.539], [1.479, 6.444, 13.016], [1.228, 8.089, 13.527], [0.872, 2.86, 13.3], [5.36, 5.257, 12.918], [8.998, 3.803, 16.69], [9.961, 8.127, 13.468], [6.887, 3.247, 13.423], [10.049, 7.576, 17.337], [2.189, 9.266, 12.762], [2.479, 0.159, 13.357], [4.434, 2.943, 14.318], [8.308, 2.274, 16.272], [6.102, 0.609, 14.899], [6.642, 9.379, 14.927]]}, "run_times": ["melt and quench of 2 cells with the learned potential PET-MAD, 64 runs (166 atoms): 2,776 to 7,722 s each on 4 vCPUs (AMD EPYC, Intel Xeon).", "r²SCAN relaxation, 128 runs (166 atoms): 108 to 814 s each on 16 vCPUs (AMD EPYC, Intel Xeon).", "HSE06 single point, 4 runs (166 atoms): 473 to 689 s each on 16 vCPUs (AMD EPYC)."]}